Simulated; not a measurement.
{"formula": "Rb2In3", "space_group": "I4/mmm", "property": "electronic permittivity and Born charges", "method": {"name": "HSE06 perturbation theory, with the ions held, on the structure from r²SCAN", "program": "dft", "known_error": "In our tests of HSE06 on 19 crystals without moments, the electronic permittivity was typically 2% from the measured one, and at worst 35% too low."}, "notes": ["The structure's stability wasn't tested in HSE06."], "caution": "Some of these results are doubtful; see the notes after them.", "values": {"electronic_permittivity": null, "refractive_index": null, "principal_refractive_indices": null, "birefringence": null, "reflectance_below_the_gap": null, "electronic_polarisability_Å3_per_formula_unit": null, "electronic_permittivity_tensor": null, "born_charges_e": null}, "structure": {"cell": {"a": 6.914, "c": 15.941}, "sites": [["Rb", "4d", 0, 0.5, 0.25], ["Rb", "4e", 0, 0, 0.3905], ["In", "4e", 0, 0, 0.1468], ["In", "8i", 0.2956, 0, 0]], "relaxed_in": "r²SCAN", "starting_structure": "a calculated one from the Materials Project"}, "ground_state": {"method": "r²SCAN", "program": "dft", "energy_above_hull_meV_per_atom": 0, "magnetic_order": "none"}, "notes_on_the_results": {"notes": ["The numbers that follow are only as calculated, and are too unsure to count as results. The response to a field didn't converge with the k-points of our usual mesh, and no finer one was run.", "Electronic permittivity ε∞, with the ions held: 16.24 in the plane of a and b and 11.08 along c, with a mean of 14.52. Well below the gap and above the vibrations, the mean gives a refractive index of 3.811, and the birefringence is 0.701, with the lower index for a field along c.", "Born charges in e, as means over directions: Rb1 +1.11 (principal values +0.87, +0.87 and +1.60), Rb2 +1.17 (principal values +0.93, +1.30 and +1.30), In1 −1.44 (principal values −1.70, −1.70 and −0.92), In2 −0.42 (principal values −0.91, −0.80 and +0.44).", "Where the gap without exact exchange is narrow or closed, as it is here, HSE06's electronic permittivity can be far off.", "The remaining notes are on the crystal's structure and ground state.", "In r²SCAN, a gap as narrow as this crystal's is often half the real one, or less."]}, "run_times": {"this_property": ["HSE06 single point (10 atoms, 32 k-points): 18 s on 16 vCPUs (Intel Xeon).", "HSE06 DFPT permittivity and Born charges with their ground state (10 atoms, 32 k-points): 13 min on 32 vCPUs (AMD EPYC).", "Together these used 6.9 vCPU-hours."]}}